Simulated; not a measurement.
{"title": "The residual resistivity of CoSi2 (fluorite) with Si on sites of Co, 12.1 for each 100 of all its sites, which is 36% of its Co sites", "composition, at.%": {"Co": 21.3, "Si": 78.7}, "the perfect crystal": "CoSi2 (fluorite), Fm-3m (225)", "series": ["The residual resistivity of CoSi2 (fluorite) with Si on sites of Co", "The residual resistivity of CoSi2 (fluorite) with defects, about 12 for each 100 of all the crystal's sites", "The residual resistivity of silicides with Si on sites of the other element, about 12 for each 100 of all the crystal's sites"], "method": "The Kubo–Greenwood formula, summed by our own script on the levels and velocities of plane-wave PAW DFT in VASP 6.6.1, in r²SCAN, PBEsol and LDA, all on structures that PBEsol relaxed at 400 eV on 2×2×2 k-points. Each method has one self-consistent run on each cell, on 8 other inequivalent k-points, at 400 eV, with a Gaussian smearing of 0.1 eV and the PBE PAW datasets Si and Co. These cells have no spin, since PBEsol, begun with parallel moments, had kept none over 0.15 μB by the end of its relaxation, though its iterations can lose weak ones. A periodic cell conducts perfectly by itself, so each one's conductivity, as a mean over directions, was summed with an added scattering rate η of 0.1 to 0.5 eV (a Lorentzian's half width), and fitted to 1/(ρ + aη) + cη. The result is the cells' mean ρ, and the extrapolation is our own. The atoms are at rest, so it leaves out phonons, as well as grain boundaries, surfaces, spin–orbit coupling and localisation beyond the cell.", "structures found by": "Three supercells of different shapes each had 69 Co and 138 Si sites. In each, 25 random Co atoms were replaced by Si. Each cell was shaken and relaxed on the learned potential PET-MAD, and PBEsol then relaxed its atoms and its cell. The disorder is frozen in, and wasn't annealed. We didn't calculate whether the crystal would hold so much, or would hold it in this form, so a real film may instead have other defects, clusters or a second phase.", "our tests": "We compared about 680 of our results with about 3 defects for each 100 sites, in PBEsol, with the dilute limit by another method and program, which they needn't match exactly. In hosts with ample carriers, about 530 defects with no spin gave a median of 0.99 times that limit, with four fifths between 0.78 and 1.22 times, and all between 0.3 and 2.5. Another 70 weak scatterers, whose limit is under 5 µΩ·cm, gave 0.8 to 2.3 times, and 34 that were run with spin 0.2 to 1.9. In semimetals and other hosts with few carriers, 46 gave 0.1 to 3.3 times. That leaves out the cases that we call unresolved and ten whose guests lay in another place, and no larger amount was compared. The functionals share these errors, so their spread is no bound on them.", "lab check": "This method narrowly passed its lab check on crystals. r²SCAN (or PBEsol, for three with moments) was off by a factor of 1.32 on average, where our limit for passing is 1.35, against the measured residual resistivities of 21 crystals with 2 to 26% of vacancies or solutes. It gave 0.6 to 1.3 times the measured value, but 3.5 times for one nitride whose perfect crystal is unstable. It put in the right order all ten pairs that differ only in amount, and whose measured values differ by over 20%. None had interstitials or exchanged atoms, and none was of NiAl, TiN, Ru, Mo, Rh or Ir.", "doubts": ["Some of these results are doubtful; see the notes after them."], "results": {"r²SCAN": {"the residual resistivity, in µΩ·cm": 144, "the same from each cell alone, µΩ·cm": [138, 152, 142], "the same from η of 0.2 to 0.6 eV, µΩ·cm": 149, "the same for the perfect crystal, which should give zero, µΩ·cm": 0.3, "states at the Fermi level, per eV and atom": 0.26, "the perfect crystal's states there": 0.31}, "PBEsol": {"the residual resistivity, in µΩ·cm": 132, "the same from each cell alone, µΩ·cm": [130, 132, 134], "the same from η of 0.2 to 0.6 eV, µΩ·cm": 136, "the same for the perfect crystal, which should give zero, µΩ·cm": 0.4, "states at the Fermi level, per eV and atom": 0.29, "the perfect crystal's states there": 0.34}, "LDA": {"the residual resistivity, in µΩ·cm": 130, "the same from each cell alone, µΩ·cm": [128, 128, 133], "the same from η of 0.2 to 0.6 eV, µΩ·cm": 134, "the same for the perfect crystal, which should give zero, µΩ·cm": 0.4, "states at the Fermi level, per eV and atom": 0.29, "the perfect crystal's states there": 0.34}}, "the methods' range, as % of their mean": 10, "the resistivity over the number of defects for each 100 of all the sites, µΩ·cm": {"r²SCAN": 12, "PBEsol": 11, "LDA": 11}, "each element's rough share of the states at the Fermi level within the atoms' spheres, in r²SCAN, %": {"Co": 56, "Si": 44}, "the relaxed cells, in PBEsol": {"density, g/cm³": 4.18, "the perfect crystal's density, g/cm³": 5.09, "swelling over the perfect crystal with as many sites, % by volume (unsure by 0.5 points or more)": 10.0, "the largest principal strain of any cell against the perfect crystal, at equal volumes, % (unsure by up to 2 points)": 5.3, "rms move of the atoms from their sites, Å": 0.22, "shortest and typical distance from an atom of the first element to the nearest of the second, Å": {"Co–Co": [3.7, 3.76], "Co–Si": [2.23, 2.27], "Si–Si": [2.33, 2.45]}}, "the first cell": {"vectors, Å": [[5.146, -8.328, 8.326], [-11.175, -8.45, -2.302], [8.217, -7.744, -10.827]], "atoms, Å": [["Si", 1.15, -14.8, -9.17], ["Si", 3.94, -12.17, -6.38], ["Si", 4.04, -12.04, -9.34], ["Si", 6.82, -9.38, -6.54], ["Si", 6.89, -9.27, -9.48], ["Si", -1.57, -15.0, -9.04], ["Si", 1.15, -17.51, -6.46], ["Si", 3.69, -15.07, -3.54], ["Si", 3.84, -14.94, -6.4], ["Si", 6.39, -12.3, -3.71], ["Si", 5.45, -13.5, -7.85], ["Si", 6.8, -11.85, -6.65], ["Si", -1.51, -17.59, -6.51], ["Si", -1.58, -17.55, -9.16], ["Si", 1.0, -14.93, -6.48], ["Si", 3.71, -17.63, -3.62], ["Si", 6.36, -14.93, -0.94], ["Si", 6.3, -14.97, -3.6], ["Si", 9.24, -12.26, -1.08], ["Si", 7.96, -13.4, -5.19], ["Si", 9.68, -11.73, -4.31], ["Si", 1.03, -17.71, -3.66], ["Si", 6.37, -17.51, -1.0], ["Si", 3.79, -6.7, -6.58], ["Si", 9.11, -14.89, -1.04], ["Si", 0.74, -20.6, -0.85], ["Si", 10.66, -13.37, -2.76], ["Si", 1.0, -20.3, -3.79], ["Si", 3.76, -17.61, -0.96], ["Si", -2.82, -13.47, -10.74], ["Si", -1.39, -12.09, -9.28], ["Si", 1.08, -9.33, -6.46], ["Si", -1.57, -14.97, -6.48], ["Si", 1.09, -11.98, -3.7], ["Si", 1.07, -12.14, -6.53], ["Si", 3.97, -9.46, -3.82], ["Si", 2.57, -10.7, -7.88], ["Si", 3.96, -9.4, -6.36], ["Si", -4.52, -15.28, -6.27], ["Si", 5.36, -8.02, -7.89], ["Si", -4.13, -14.92, -9.15], ["Si", -1.51, -12.16, -6.44], ["Si", 1.04, -15.13, -3.6], ["Si", 3.81, -12.09, -1.1], ["Si", 2.39, -13.54, -4.96], ["Si", 3.94, -12.04, -3.75], ["Si", 6.47, -9.65, -1.17], ["Si", 6.76, -9.34, -4.02], ["Si", -1.72, -15.12, -3.6], ["Si", 0.93, -17.78, -1.05], ["Si", 3.47, -15.27, 1.89], ["Si", 3.76, -15.0, -0.98], ["Si", 6.44, -12.24, 1.6], ["Si", 6.45, -12.28, -1.04], ["Si", -1.58, -17.88, -0.9], ["Si", 8.1, -10.84, -2.66], ["Si", -1.5, -17.8, -3.78], ["Si", 0.97, -15.23, -0.78], ["Si", 6.45, -14.99, 1.65], ["Si", -7.12, -12.25, -6.24], ["Si", 9.36, -12.09, 1.34], ["Si", -4.38, -9.55, -6.31], ["Si", -5.87, -13.77, -7.65], ["Si", -4.37, -12.12, -6.5], ["Si", -1.76, -9.72, -3.76], ["Si", -2.87, -10.77, -7.89], ["Si", -1.44, -9.4, -6.48], ["Si", 1.14, -6.83, -3.8], ["Si", -3.07, -13.64, -5.14], ["Si", -1.55, -12.21, -3.77], ["Si", 1.35, -9.47, -1.04], ["Si", 1.28, -9.46, -3.93], ["Si", 4.07, -6.86, -1.14], ["Si", 4.03, -6.94, -3.88], ["Si", -4.46, -12.33, -3.62], ["Si", -3.15, -16.69, -2.26], ["Si", -1.69, -15.18, -0.83], ["Si", 0.93, -12.42, 1.98], ["Si", -0.19, -13.58, -2.2], ["Si", 1.33, -12.01, -1.15], ["Si", 3.84, -9.49, 1.59], ["Si", 3.96, -9.43, -1.16], ["Si", -4.55, -15.14, -0.82], ["Si", -4.45, -15.13, -3.67], ["Si", -1.86, -12.41, -0.9], ["Si", 0.89, -15.27, 1.93], ["Si", 3.45, -12.43, 4.48], ["Si", 2.33, -13.63, 0.45], ["Si", 3.77, -12.05, 1.63], ["Si", 6.5, -9.43, 4.3], ["Si", 6.4, -9.42, 1.49], ["Si", -1.83, -15.22, 1.85], ["Si", 4.92, -13.7, 3.06], ["Si", 1.51, -3.87, -4.13], ["Si", -7.08, -9.65, -3.67], ["Si", 8.01, -10.67, 2.76], ["Si", -1.77, -17.79, 1.95], ["Si", -4.33, -6.94, -3.73], ["Si", -4.35, -9.63, -3.7], ["Si", -1.67, -6.86, -1.09], ["Si", -1.67, -6.9, -3.83], ["Si", 1.26, -4.07, -1.21], ["Si", -4.38, -12.41, -1.02], ["Si", -1.87, -9.68, 1.75], ["Si", -1.82, -9.73, -1.04], ["Si", 1.18, -6.8, 1.45], ["Si", -0.28, -8.37, -2.38], ["Si", 1.3, -6.8, -1.16], ["Si", -6.91, -12.25, -1.11], ["Si", 2.74, -5.39, -2.58], ["Si", -6.98, -12.32, -3.65], ["Si", -4.38, -9.63, -1.05], ["Si", -1.78, -12.55, 1.8], ["Si", 0.84, -9.98, 4.49], ["Si", -0.24, -10.95, 0.4], ["Si", 1.35, -9.48, 1.61], ["Si", 3.83, -6.91, 4.25], ["Si", 4.13, -6.78, 1.34], ["Si", -4.35, -12.31, 1.58], ["Si", -1.74, -15.31, 4.44], ["Si", -4.3, -4.3, -1.1], ["Si", 0.9, -12.54, 4.51], ["Si", 3.5, -9.82, 7.2], ["Si", 3.8, -9.5, 4.11], ["Si", -4.67, -15.54, 4.67], ["Si", -4.39, -15.24, 1.74], ["Si", -1.77, -12.5, 4.41], ["Si", 5.01, -10.98, 5.67], ["Si", -9.68, -9.71, -3.68], ["Si", -6.99, -7.08, -0.91], ["Si", -7.07, -9.67, -1.06], ["Si", 3.8, -14.83, -9.2], ["Si", -4.31, -6.93, -1.1], ["Si", -1.42, -4.15, 1.43], ["Si", -1.62, -4.2, -1.15], ["Si", -9.83, -9.88, -0.93], ["Si", -4.38, -9.65, 1.66], ["Si", 6.41, -15.04, -6.17], ["Si", -1.43, -6.91, 1.37], ["Si", 9.6, -11.72, -6.78], ["Si", 1.27, -3.98, 1.27], ["Si", 1.17, -17.43, -9.18], ["Si", -5.73, -13.85, 3.13], ["Si", -4.39, -12.34, 4.41], ["Si", 6.36, -17.65, -3.61], ["Si", -1.87, -9.92, 4.58], ["Si", 9.02, -14.93, -3.7], ["Si", -0.31, -8.35, 3.06], ["Si", 1.37, -6.57, 3.94], ["Si", 1.07, -20.15, -6.42], ["Si", 2.87, -5.23, 2.55], ["Si", -6.94, -12.28, 1.62], ["Si", 3.71, -17.55, -6.42], ["Si", -3.2, -13.99, 5.89], ["Si", 6.5, -20.27, -3.51], ["Si", 3.9, -9.28, -9.39], ["Si", 9.02, -17.71, -3.61], ["Si", 11.87, -15.01, -1.17], ["Si", 2.22, -8.4, 5.66], ["Si", 12.23, -14.77, -4.01], ["Si", 3.75, -20.15, -3.66], ["Si", -1.55, -15.07, -11.95], ["Si", 1.12, -12.19, -9.2], ["Co", -0.25, -16.17, -10.49], ["Co", 2.58, -13.38, -10.49], ["Co", 5.3, -10.6, -10.61], ["Co", -0.13, -18.85, -7.87], ["Co", 2.49, -16.1, -7.78], ["Co", 8.13, -10.57, -8.06], ["Co", 2.4, -18.94, -5.04], ["Co", 5.01, -16.3, -4.96], ["Co", 5.08, -19.0, -2.21], ["Co", 7.76, -16.2, -2.35], ["Co", -3.03, -16.33, -7.68], ["Co", -0.29, -13.51, -7.81], ["Co", -0.29, -16.28, -5.03], ["Co", 5.35, -10.79, -5.19], ["Co", -0.39, -19.23, -2.33], ["Co", 2.31, -16.38, -2.21], ["Co", 5.0, -13.57, -2.33], ["Co", 5.01, -16.31, 0.46], ["Co", 7.84, -13.55, 0.34], ["Co", -0.2, -10.8, -5.14], ["Co", 2.53, -8.03, -5.2], ["Co", 2.57, -10.7, -2.52], ["Co", 5.39, -8.17, -2.53], ["Co", -0.39, -16.56, 0.5], ["Co", 5.16, -10.87, 0.28], ["Co", -5.72, -10.96, -5.06], ["Co", -2.96, -8.31, -5.07], ["Co", -5.71, -13.82, -2.33], ["Co", -3.02, -11.09, -2.38], ["Co", -3.09, -13.86, 0.39], ["Co", 2.62, -8.1, 0.23], ["Co", -3.24, -16.61, 3.25], ["Co", -0.43, -13.86, 3.14], ["Co", 2.37, -10.96, 3.07], ["Co", 5.22, -8.1, 2.89], ["Co", -8.47, -11.11, -2.37], ["Co", -5.7, -8.27, -2.39], ["Co", -2.9, -5.54, -2.5], ["Co", -5.66, -10.96, 0.27], ["Co", -2.95, -8.26, 0.27], ["Co", -0.11, -5.48, 0.06], ["Co", -3.08, -11.1, 3.05], ["Co", -0.49, -11.25, 5.85], ["Co", -0.07, -0.15, -0.05]]}, "notes_on_the_results": {"doubts": ["A cell changed its shape by 5%, which a film's surroundings might not allow."]}, "run_times": ["relaxations with the learned potential PET-MAD, and not DFT, 4 runs (207 atoms): 48 to 157 s each on 4 vCPUs (AMD EPYC).", "PBEsol test for moments, in VASP, 4 runs (207 atoms): 1,164 to 2,095 s each on 32 vCPUs (AMD EPYC).", "PBEsol relaxation, in VASP, 9 runs (207 atoms): 704 to 5,657 s each on 32 vCPUs (AMD EPYC).", "r²SCAN single point with optical matrix elements, in VASP, 6 runs (207 atoms): 1,661 to 3,766 s each on 32 vCPUs (AMD EPYC, Intel Xeon).", "PBEsol single point with optical matrix elements, in VASP, 6 runs (207 atoms): 1,045 to 2,138 s each on 32 vCPUs (AMD EPYC, Intel Xeon).", "LDA single point with optical matrix elements, in VASP, 6 runs (207 atoms): 1,240 to 2,544 s each on 32 vCPUs (AMD EPYC, Intel Xeon)."]}